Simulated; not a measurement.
{"formula": "YCo12", "space_group": "I4/mmm", "property": "relaxed structure and formation energy", "method": {"name": "r²SCAN", "program": "dft", "known_error": "On magnetic metals in our tests, it missed measured formation enthalpies by 0.08 eV per atom and volumes by 2% on average. Its competing phases and elements may have used any of our builds. Put on one zero, their energies agreed within 0.13 meV per atom in nine of ten, but about one magnetic run in fifty ended in another state."}, "notes": ["A learned potential took the relaxation's first steps, and DFT finished it. No distortion of lower symmetry was looked for, except any that an order of spins or orbitals brings, so the crystal may be unstable against one.", "The hull is built from a list of measured and predicted phases of these elements, in the same method. Most of those were relaxed by a learned potential and then loosely by DFT, which in a few left the potential's cell as it was.", "In our tests the cohesive energies of 22 transition metals missed by 0.4 eV per atom on average, and a compound carries its elements' errors in proportion.", "The states at the Fermi level are averaged over about 0.1 eV.", "A label such as Co1 counts that element's sites, in the structure's order.", "The formation energy is relative to hcp Y (ferromagnetic in r²SCAN, unlike the real metal; the moments lower that metal by about 40 meV per Y atom) and ferromagnetic fcc Co (lower in r²SCAN than its usual form).", "Our list of phases has no other structure of this formula, so none was compared.", "r²SCAN puts the magnetic metals Cr, Fe and Co too low in energy beside many of their compounds, so one that has been made can seem unstable, most of all where that element is among its competing phases. In our tests, the formation energies of CoSb, Co₂P, Zr₂Co, HfCo₂, FeGe, FeSi and Cr₃Si lay about 0.1 to 0.2 eV per atom above measured ones, but those of Pt's alloys with Cr or Fe (CrPt₃, FePt, FePt₃ and Fe₃Pt) lay about as far below.", "r²SCAN can give a metal moments that are too large, or that the real one lacks, and can choose the wrong order."], "values": {"formation_energy_eV_per_atom": -0.042, "energy_above_hull_meV_per_atom": 14, "cohesive_energy_eV_per_atom": 4.72, "band_gap_eV": 0.0, "states_at_fermi_level_per_eV_per_atom": 0.79, "unenhanced_sommerfeld_coefficient_mJ_per_K2_per_mol_of_atoms": 1.85, "density_g_per_cm3": 8.42, "volume_Å3_per_atom": 12.08, "magnetic_order": "ferromagnetic", "kind_of_order_is_decided_in_this_method": true, "net_moment_μB_per_formula_unit": 20.87, "dimensions_of_bonding": 3, "is_polar": false, "nearest_neighbours_Å": {"Co–Co": 2.3, "Y–Co": 2.97}, "neighbours": {"Y": "20 Co (12 at 2.97 and 8 at 3.14 Å)", "Co1": "10 Co (2 at 2.31, 4 at 2.37 and 4 at 2.53 Å) and 2 Y at 3.14 Å [icosahedron]", "Co2": "13 Co at 2.30 to 2.82 Å and 1 Y at 2.97 Å", "Co3": "10 Co at 2.37 to 2.65 Å and 2 Y at 2.97 Å [distorted icosahedron]"}, "lowest_mixture_of_other_formulas": [{"formula": "YCo11", "space_group": "I4_1/amd", "share_of_atoms": 0.923, "formation_energy_eV_per_atom": -0.06, "structure_is_from": "our own calculations"}, {"formula": "Co", "share_of_atoms": 0.077}], "energy_above_that_mixture_meV_per_atom": 14}, "structure": {"cell": {"a": 8.25, "c": 4.615}, "sites": [["Y", "2a", 0, 0, 0], ["Co", "8f", 0.25, 0.25, 0.25], ["Co", "8i", 0.3603, 0, 0], ["Co", "8j", 0.2725, 0.5, 0]], "relaxed_in": "r²SCAN", "before_relaxation": {"source": "a guess, made by putting other elements into another crystal's structure, and relaxing or resizing it with learned potentials", "space_group": "I4/mmm", "cell": {"a": 8.266, "c": 4.615}, "sites": [["Y", "2a", 0, 0, 0], ["Co", "8f", 0.25, 0.25, 0.25], ["Co", "8i", 0.3616, 0, 0], ["Co", "8j", 0.2708, 0.5, 0]]}}, "notes_on_the_results": {"notes": ["The relaxed crystal is itself among the listed phases, one built by analogy with a form of YFe₁₂."]}, "run_times": {"relaxation_and_ground_state": ["The learned potential PET-OMat, first guess at the structure, which DFT may not use (13 atoms): 9 s on 4 vCPUs (AMD EPYC).", "r²SCAN single point, 6 runs (13 atoms): from 13 s (81 k-points, spin-polarised) to 36 s (320 k-points, spin-polarised, light settings) on 4 vCPUs (AMD EPYC), summing to 2.4 min.", "r²SCAN single point, 15 runs (spin-polarised): from 14 s to 94 s (both of those: 13 atoms, 320 k-points, light settings) on 16 vCPUs, summing to 7.9 min.", "r²SCAN relaxation, 4 runs (13 atoms, spin-polarised): from 24 s (256 k-points, 8 steps) to 75 s (256 k-points, 9 steps) on 16 vCPUs (AMD EPYC), summing to 2.6 min.", "r²SCAN single point, 2 runs (13 atoms, 320 k-points, spin-polarised, light settings): 13 to 17 min each on 16 vCPUs (AMD EPYC).", "r²SCAN single point with band energies (13 atoms, 648 k-points, bands at 145 k-points, spin-polarised): 27 s on 16 vCPUs (AMD EPYC).", "Together these used 11 vCPU-hours."]}}